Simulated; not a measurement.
{"series": "The residual resistivity of nitrides with vacancies on sites of the other element, about 12 for each 100 of all the crystal's sites", "what_changes": "the host", "about": "These values are gathered from the members' own records, and the series may have further members that aren't given here. A pair of members is compared in the methods that have both. The methods disagree on it if two put it in opposite orders, each by more than any stated margin, and it's otherwise too close to tell if one is within that margin. Signs are counted likewise. A percentage is null where the mean size is within the margin. Agreement between methods doesn't show that they're right.", "quantities": [{"quantity": "the residual resistivity, in µΩ·cm", "methods_and_checks": ["The Kubo–Greenwood formula on plane-wave DFT in VASP, with our own extrapolation from an added scattering rate η to none, in three random supercells of about 200 sites, with their atoms at rest after relaxations by a learned potential and then PBEsol. The cells' scatter leaves a value unsure by several per cent or more, in all the methods alike, so close members' order is unsure. We didn't calculate whether a crystal would hold so much disorder. We compared about 680 of our results with about 3 defects for each 100 sites, in PBEsol, with the dilute limit by another method and program, which they needn't match exactly. In hosts with ample carriers, about 530 defects with no spin gave a median of 0.99 times that limit, with four fifths between 0.78 and 1.22 times, and all between 0.3 and 2.5. Another 70 weak scatterers, whose limit is under 5 µΩ·cm, gave 0.8 to 2.3 times, and 34 that were run with spin 0.2 to 1.9. In semimetals and other hosts with few carriers, 46 gave 0.1 to 3.3 times. That leaves out the cases that we call unresolved and ten whose guests lay in another place, and no larger amount was compared. The functionals share these errors, so their spread is no bound on them. This method narrowly passed its lab check on crystals. r²SCAN (or PBEsol, for three with moments) was off by a factor of 1.32 on average, where our limit for passing is 1.35, against the measured residual resistivities of 21 crystals with 2 to 26% of vacancies or solutes. It gave 0.6 to 1.3 times the measured value, but 3.5 times for one nitride whose perfect crystal is unstable. It put in the right order all ten pairs that differ only in amount, and whose measured values differ by over 20%. None had interstitials or exchanged atoms, and none was of NiAl, TiN, Ru, Mo, Rh or Ir."], "members": [{"member": "HfN (rock salt), with 12.0 for each 100 of all its sites, which is 24% of its Hf sites", "note": "In r²SCAN, PBEsol and LDA the cells differ so much that the value is over 15% unsure. In r²SCAN, PBEsol and LDA the cells have so few levels near the Fermi level that the extrapolation is doubtful. Above about 300 µΩ·cm, localisation and the functionals' too small gaps matter, so the true value may be far higher. It may even be an insulator, for which this method gives a finite value too.", "r²SCAN": 1940.0, "PBEsol": 1710.0, "LDA": 1690.0}, {"member": "Mo2N (fcc metal with ordered N in half of its octahedral holes), with 12.0 for each 100 of all its sites, which is 18% of its Mo sites", "note": "Even with no defects, the shaken crystal's atoms ended 0.11 Å (rms) from the sites that another functional gave, so the host is unstable, or its structure depends on the functional. Its own distortion is in these values and in the perfect crystal's. Even the perfect crystal changed its shape by 3% as it relaxed, from the one that another functional gave, and so may no longer have the named structure.", "r²SCAN": 178.0, "PBEsol": 171.0, "LDA": 170.0}, {"member": "Ta2N (anti-CdI2 type), with 12.1 for each 100 of all its sites, which is 18% of its Ta sites", "r²SCAN": 232.0, "PBEsol": 221.0, "LDA": 219.0}, {"member": "TaN (WC type), with 11.8 for each 100 of all its sites, which is 24% of its Ta sites", "note": "Above about 300 µΩ·cm, localisation and the functionals' too small gaps matter, so the true value may be far higher. The perfect crystal should give zero, but gives 270 µΩ·cm in r²SCAN, 180 µΩ·cm in PBEsol and 180 µΩ·cm in LDA, as the fit can take low transitions between a crystal's own bands for scattering. But these cells' spectrum in PBEsol is flat on average up to 0.3 eV, and each method's value is within 10% of what its lowest 0.05 eV gives with no fit, so the fit probably doesn't err so here. The perfect crystal has few or slow carriers, which so few k-points sample poorly, so with few or weak defects the value may be off severalfold. A cell changed its shape by 3%, which a film's surroundings might not allow.", "r²SCAN": 572.0, "PBEsol": 497.0, "LDA": 489.0}, {"member": "TaN (rock salt), with 12.0 for each 100 of all its sites, which is 24% of its Ta sites", "note": "Above about 300 µΩ·cm, localisation and the functionals' too small gaps matter, so the true value may be far higher. Even with no defects, the shaken crystal's atoms ended 0.14 Å (rms) from the sites that another functional gave, so the host is unstable, or its structure depends on the functional. Its own distortion is in these values and in the perfect crystal's. In a test in PBEsol, a small cell of this perfect crystal distorted by itself, so part of the value may come from the host's own distortion. ", "r²SCAN": 326.0, "PBEsol": 278.0, "LDA": 276.0}, {"member": "TiN (rock salt), with 12.0 for each 100 of all its sites, which is 24% of its Ti sites", "note": "In r²SCAN, PBEsol and LDA the cells have so few levels near the Fermi level that the extrapolation is doubtful. Above about 300 µΩ·cm, localisation and the functionals' too small gaps matter, so the true value may be far higher.", "r²SCAN": 961.0, "PBEsol": 883.0, "LDA": 874.0}, {"member": "W2N (fcc metal with ordered N in half of its octahedral holes), with 12.0 for each 100 of all its sites, which is 18% of its W sites", "note": "In our other runs this crystal has imaginary harmonic phonons in PBEsol, though those hadn't converged with their meshes, and the perfect supercell's atoms moved little here. ", "r²SCAN": 201.0, "PBEsol": 189.0, "LDA": 188.0}, {"member": "ZrN (rock salt), with 12.0 for each 100 of all its sites, which is 24% of its Zr sites", "note": "In r²SCAN the cells differ so much that the value is over 15% unsure. In r²SCAN, PBEsol and LDA the cells have so few levels near the Fermi level that the extrapolation is doubtful. Above about 300 µΩ·cm, localisation and the functionals' too small gaps matter, so the true value may be far higher. It may even be an insulator, for which this method gives a finite value too.", "r²SCAN": 1680.0, "PBEsol": 1590.0, "LDA": 1570.0}], "agreement": {"margin": 2.0, "all methods": {"on_each_member's_sign": {"agree": 8, "disagree": 0}, "on_each_pair's_order": {"agree": 28, "disagree": 0}}, "PBEsol against r²SCAN": {"on_each_member's_sign": {"agree": 8, "disagree": 0}, "on_each_pair's_order": {"agree": 28, "disagree": 0}, "mean_difference": -68.9, "mean_absolute_difference_as_percent_of_the_mean_size": 9.0, "mean_absolute_difference_in_changes_between_members_as_percent_of_their_mean_size": 9.8}, "LDA against r²SCAN": {"on_each_member's_sign": {"agree": 8, "disagree": 0}, "on_each_pair's_order": {"agree": 28, "disagree": 0}, "mean_difference": -76.8, "mean_absolute_difference_as_percent_of_the_mean_size": 10.1, "mean_absolute_difference_in_changes_between_members_as_percent_of_their_mean_size": 11.0}}}]}